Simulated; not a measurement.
{"formula": "Na3Al(SO4)3", "space_group": "R-3", "property": "band gap", "method": {"name": "HSE06, without phonons or spin–orbit coupling, but for the values that name the coupling", "program": "dft"}, "notes": ["Coordinates of k are in the reciprocal axes of the conventional cell."], "structure": {"cell": {"a": 13.262, "c": 8.943}, "sites": [["Na", "18f", 0.0263, 0.44, 0.3234], ["Al", "3a", 0, 0, 0], ["Al", "3b", 0, 0, 0.5], ["S", "18f", 0.0231, 0.1816, 0.2418], ["O", "18f", 0.0151, 0.8886, 0.616], ["O", "18f", 0.0317, 0.746, 0.7572], ["O", "18f", 0.0321, 0.9012, 0.8854], ["O", "18f", 0.0876, 0.5697, 0.8942]], "relaxed_in": "r²SCAN", "starting_structure": "a guess, made by putting other elements into another crystal's structure, and relaxing or resizing it with learned potentials"}, "values": {"band_gap_eV": 7.71, "gap_type": "indirect", "valence_top_at": "zone-boundary point k = (0, 1, 0.5)", "conduction_bottom_at": "Γ", "least_direct_gap_eV": 7.76, "least_direct_gap_at": "Γ", "band_gap_with_spin_orbit_eV": 7.7}, "ground_state": {"method": "r²SCAN", "program": "dft", "energy_above_hull_meV_per_atom": 0, "band_gap_eV": 6.54, "magnetic_order": "none"}, "notes_on_the_results": {"notes": ["The gap with spin–orbit coupling is HSE06's, less the 0.01 eV that the coupling takes from the gap in r²SCAN on this structure."], "on_the_method": {"known_error": "In our tests on 19 crystals other than halides to which it gave over 6 eV, HSE06 missed the measured gap, mostly an edge of absorption, by 0.65 eV on average, and was usually too narrow."}}, "run_times": {"this_property": ["HSE06 single point with band energies (38 atoms, 3×3×3 k-mesh, bands at 3 k-points): 36 s on 16 vCPUs (AMD EPYC).", "r²SCAN+SOC single point with band energies (38 atoms, 3×3×3 k-mesh, with a search for the band edges over many further k-points): 27 s on 16 vCPUs (Intel Xeon).", "Together these used 17 vCPU-minutes.", "Of these, the runs added for a study of the band edges with spin–orbit coupling (methods run: r²SCAN+SOC) used 7.2 vCPU-minutes.", "A calculation may also rest on runs that weren't added for it."]}}